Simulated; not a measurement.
{"formula": "BaYZn3CoO7", "space_group": "Cmc2_1", "property": "orbital make-up of the electronic states", "method": {"name": "r²SCAN+U (U = 2.3 eV on Co), with Löwdin's projections of the states", "program": "our DFT code", "known_error": "In our tests on eleven compounds of Cr to Ni, VASP's U, which acts on other orbitals than our DFT code's, gave the d states 1 to 9 points more of the valence edge, in one made the lowest empty state another band's, and moved the d states' centre up by up to 0.4 eV and the anion's p down by up to 0.6 in the five where those were compared, while another choice of orbitals often changes a share by 10 to 60% of itself."}, "notes": ["Our DFT code projects the states on free atoms' orbitals, made orthogonal by Löwdin's method, and our own script averages over energy, so counts and shares are approximate.", "A shell's centre is the mean energy of the middle 80% of its filled states, over all its element's atoms, and its marks are the means around their 10% and 90% points. Its count includes its share of the bonds, so a formally empty shell has one too.", "What a shell has below the lowest energy that is counted, as in the 2s bands of N, O and F, is left out, so its count can be short.", "In our tests against measurement (in arXiv:1505.05245 and arXiv:2007.11150), r²SCAN put the d states of Zn and Cd 1.6 to 3.2 eV too high.", "Energies are from the valence-band top, and states are counted down to −12 eV, or −17 for Ba 5p and Zn 3d. A shell may have gaps between its marks, so its centre is a mean and needn't be a level. Weight in a distant band can pull a mark far out, and the centre too.", "The U lowers the filled states of the shell that it acts on and raises the empty ones, so these figures depend on its size.", "The shares of the highest filled and the lowest empty state are means over any states that are degenerate with them. Those within 0.3 eV can differ, since a flatter band nearby can outweigh that state.", "The rest of the states lies in shells that aren't named, such as most elements' outer s, or in no orbital, as between the atoms. Most metals' empty p shells aren't projected on, so their neighbours' counts and shares take in part of that weight.", "The empty d shell of Ba is projected on for the shares, and not for the counts.", "The d shells of Ba and Y are wide enough to take in part of the neighbours' states, so their weight in the filled states can be too high.", "These states are calculated without spin–orbit coupling, which would split Ba 5p.", "The remaining notes are on the crystal's structure and ground state.", "In our tests on oxides, the gap in r²SCAN with a U missed measured ones by 0.5 eV on average, and was about as often too wide as too narrow.", "r²SCAN+U can choose the wrong magnetic order, or give one to a crystal that really has none.", "With a U, an order of the d orbitals can distort a crystal far more than it really does."], "caution": "The crystal's structure or ground state is in some doubt; see the notes after the results.", "values": {"filled_shells": {"Ba 5p": {"electrons_per_atom": 5.9, "centre_eV": -11.74, "lower_mark_eV": -11.8, "upper_mark_eV": -11.6}, "Y 4d": {"electrons_per_atom": 1.2, "centre_eV": -2.99, "lower_mark_eV": -5.5, "upper_mark_eV": -1.1}, "Zn 3d": {"electrons_per_atom": 9.9, "centre_eV": -4.6, "lower_mark_eV": -5.5, "upper_mark_eV": -2.0}, "Co 3d": {"electrons_per_atom": 6.8, "centre_eV": -4.59, "lower_mark_eV": -6.6, "upper_mark_eV": -1.0}, "O 2p": {"electrons_per_atom": 5.2, "centre_eV": -2.56, "lower_mark_eV": -5.4, "upper_mark_eV": -0.7}}, "shares_within_0.3_eV_of_the_valence_band_top_percent": {"O 2p": 67, "Co 3d": 17, "Zn 3d": 13, "Y 4d": 1, "the rest": 2}, "shares_within_0.3_eV_of_the_conduction_band_bottom_percent": {"Co 3d": 78, "O 2p": 17, "Y 4d": 1, "Zn 3d": 1, "the rest": 2}, "shares_of_the_highest_filled_state_percent": {"O 2p": 71, "Zn 3d": 15, "Co 3d": 12, "Y 4d": 1, "the rest": 2}, "shares_of_the_lowest_empty_state_percent": {"Co 3d": 80, "O 2p": 14, "Y 4d": 1, "Zn 3d": 1, "the rest": 3}}, "structure": {"cell": {"a": 6.314, "b": 11.074, "c": 10.251}, "sites": [["Ba", "4a", 0, 0.1833, 0], ["Y", "4a", 0, 0.1688, 0.3518], ["Zn", "4a", 0, 0.3297, 0.6714], ["Zn", "8b", 0.2416, 0.0819, 0.6696], ["Co", "4a", 0, 0.4991, 0.9223], ["O", "4a", 0, 0.0155, 0.2118], ["O", "4a", 0, 0.3429, 0.477], ["O", "4a", 0, 0.4997, 0.7357], ["O", "8b", 0.2305, 0.4073, 0.9769], ["O", "8b", 0.2455, 0.252, 0.224]], "relaxed_in": "r²SCAN+U (U = 2.3 eV on Co)", "starting_structure": "a calculated one from the Materials Project"}, "ground_state": {"method": "r²SCAN+U", "program": "our DFT code", "energy_above_hull_meV_per_atom": 14, "magnetic_order": "antiferromagnetic"}, "notes_on_the_results": {"notes": ["The highest energy at which Ba 5p holds most of the states is −11.62 eV, and the next band begins 4.75 eV above that.", "The remaining notes are on the crystal's structure and ground state.", "The crystal's relaxation began in space group P6_3mc with 26 atoms in the primitive cell, and didn't keep that symmetry.", "The electrons with a U may settle in several states, and this is the lowest that a search found in this cell."]}, "run_times": {"this_property": ["Our DFT code, r²SCAN+U single point with density of states, 2 runs (52 atoms, 36 k-points, 270-point k-mesh for the density of states, spin-polarised): 17 to 18 min each on 16 vCPUs (AMD EPYC).", "Of these, the runs added for the analysis of the shells (methods run: r²SCAN+U) used 4.8 vCPU-hours.", "Of these, the runs added for the analysis of the band edges (methods run: r²SCAN+U) used 4.5 vCPU-hours.", "A calculation may also rest on runs that weren't added for it."]}}